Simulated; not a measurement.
{"formula": "Co2Pt", "space_group": "C2/m", "property": "plasma frequency and Fermi velocity", "method": {"name": "r²SCAN", "program": "The DFT code and BoltzTraP2 26.3.1", "known_error": "In our tests on 28 metals, its plasma frequencies missed the measured ones by 13% in the median and were mostly too high, most of all in the magnets Fe and FeSn, at 1.7 and 2.6 times the measured."}, "notes": ["BoltzTraP2 interpolated the bands from 757 irreducible k-points. The sums over the Fermi surface are at 300 K, without spin–orbit coupling. The plasma frequency is Drude's, unscreened. All electrons are taken to have one mean free path λ, which isn't calculated. Correlations that make electrons heavier are left out.", "These are the figures of the magnetic order that is given, and can change much with that order.", "The remaining notes are on the crystal's structure and ground state.", "r²SCAN puts the magnetic metals Cr, Fe and Co too low in energy beside many of their compounds, so one that has been made can seem unstable, most of all where that element is among its competing phases.", "r²SCAN can give a metal moments that are too large, or that the real one lacks, and can choose the wrong order."], "structure": {"cell": {"a": 9.194, "b": 2.741, "c": 6.276, "beta": 108.66}, "sites": [["Co", "4i", 0.0319, 0, 0.2479], ["Co", "4i", 0.3533, 0, 0.971], ["Pt", "4i", 0.3318, 0, 0.3777]], "relaxed_in": "r²SCAN", "starting_structure": "a calculated one from the Alexandria database"}, "values": {"plasma_frequency_eV": 5.55, "rms_fermi_velocity_1e5_m_per_s": 4.22, "resistivity_times_mean_free_path_1e-16_ohm_m2": 9.28, "lowest_plasma_frequency_eV": 5.1, "highest_plasma_frequency_eV": 5.96, "resistivity_times_mean_free_path_along_best_axis_1e-16_ohm_m2": 7.1, "resistivity_times_mean_free_path_along_worst_axis_1e-16_ohm_m2": 12.4, "spin_polarisation_of_current_percent": 57}, "ground_state": {"method": "r²SCAN", "program": "dft", "energy_above_hull_meV_per_atom": 40, "magnetic_order": "ferromagnetic"}, "notes_on_the_results": {"notes": ["The plasma frequency is 5.96 eV along b, 5.56 at 3° from a and 5.10 at 3° from the normal to the ab plane, with a root mean square of 5.55.", "The resistivity times λ is 7.10 × 10⁻¹⁶ Ω m² along b, 9.86 at 9° from a and 12.4 at 9° from the normal to the ab plane, with a harmonic mean of 9.28.", "The mean plasma frequency is 4.93 eV for the majority spin and 2.56 eV for the minority spin, which add in squares. In these sums the two spins have 0.13 and 0.70 states per eV and atom, with root-mean-square velocities of 9.40 and 2.12 × 10⁵ m/s. With one relaxation time, the current's spin polarisation is 57%, in favour of the majority spin."]}, "run_times": {"this_property": ["r²SCAN single point with band energies, 4 runs (6 atoms, 1,296 k-points, spin-polarised): from 17 s (bands at 378 k-points) to 31 s (bands at 320 k-points) on 16 vCPUs (AMD EPYC), summing to 96 s.", "BoltzTraP2, band interpolation and Boltzmann transport, 2 runs (6 atoms): 34 s (16 bands, 262 irreducible k-points) and 38 s (17 bands, 757 irreducible k-points) on 4 vCPUs (AMD EPYC).", "Together these used 30 vCPU-minutes."]}}